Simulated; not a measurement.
{"formula": "LaZr2Zn9", "space_group": "R-3m", "property": "plasma frequency and Fermi velocity", "method": {"name": "r²SCAN", "program": "The DFT code and BoltzTraP2 26.3.1", "known_error": "In our tests on 28 metals, its plasma frequencies missed the measured ones by 13% in the median and were mostly too high, most of all in the magnets Fe and FeSn, at 1.7 and 2.6 times the measured."}, "notes": ["BoltzTraP2 interpolated the bands from 290 irreducible k-points. The sums over the Fermi surface are at 300 K, without spin–orbit coupling. The plasma frequency is Drude's, unscreened. All electrons are taken to have one mean free path λ, which isn't calculated. Correlations that make electrons heavier are left out.", "These are the figures of the magnetic order that is given, and can change much with that order.", "The remaining notes are on the crystal's structure and ground state.", "r²SCAN can give a metal moments that are too large, or that the real one lacks, and can choose the wrong order."], "structure": {"cell": {"a": 5.299, "c": 25.307}, "sites": [["La", "3a", 0, 0, 0], ["Zr", "6c", 0, 0, 0.1455], ["Zn", "3b", 0, 0, 0.5], ["Zn", "6c", 0, 0, 0.3356], ["Zn", "18h", 0.1629, 0.8371, 0.2475]], "relaxed_in": "r²SCAN", "starting_structure": "a calculated one from the Alexandria database"}, "values": {"plasma_frequency_eV": 3.81, "rms_fermi_velocity_1e5_m_per_s": 4.82, "resistivity_times_mean_free_path_1e-16_ohm_m2": 17.3, "lowest_plasma_frequency_eV": 3.78, "highest_plasma_frequency_eV": 3.86, "resistivity_times_mean_free_path_along_best_axis_1e-16_ohm_m2": 16.8, "resistivity_times_mean_free_path_along_worst_axis_1e-16_ohm_m2": 17.5, "spin_polarisation_of_current_percent": -17}, "ground_state": {"method": "r²SCAN", "program": "dft", "energy_above_hull_meV_per_atom": 4, "magnetic_order": "ferromagnetic"}, "notes_on_the_results": {"notes": ["The plasma frequency is 3.78 eV in the ab plane and 3.86 along c, with a root mean square of 3.81.", "The resistivity times λ is 17.5 × 10⁻¹⁶ Ω m² in the ab plane and 16.8 along c, with a harmonic mean of 17.3.", "The mean plasma frequency is 2.46 eV for the majority spin and 2.91 eV for the minority spin, which add in squares. In these sums the two spins have 0.15 and 0.26 states per eV and atom, with root-mean-square velocities of 5.17 and 4.61 × 10⁵ m/s. With one relaxation time, the current's spin polarisation is 17%, in favour of the minority spin."]}, "run_times": {"this_property": ["r²SCAN single point with band energies, 5 runs (12 atoms, 1,024 k-points, spin-polarised): from 25 s (bands at 48 k-points) to 54 s (bands at 320 k-points) on 16 vCPUs (AMD EPYC), summing to 3.3 min.", "BoltzTraP2, band interpolation and Boltzmann transport, 3 runs (12 atoms, 12 bands): from 8 s (48 irreducible k-points) to 10 s (290 irreducible k-points) on 4 vCPUs (AMD EPYC), summing to 26 s.", "Together these used 55 vCPU-minutes."]}}